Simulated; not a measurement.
{"formula": "Sc3HfAg2", "space_group": "P4/mmm", "property": "magnetic ground state among collinear orders", "method": {"name": "r²SCAN", "program": "dft", "known_error": "On metals with no moment on V to Ni or in an f shell in our tests, it told rightly whether a magnet has a net moment or is an antiferromagnet in 4 of 7, gave moments to 7 of 18 that have no magnetic order, and made weak magnets' moments several times too large. Its competing phases and elements may have used any of our builds. Put on one zero, their energies agreed within 0.13 meV per atom in nine of ten, but about one magnetic run in fifty ended in another state."}, "notes": ["The moments are spins alone, and a site's is that within a sphere whose radius is about 0.4 of its atom's shortest bond.", "The values with spin–orbit coupling rest on a further run, with no atom moved and the spins started along c. All the others leave it out."], "caution": "Some of these results are doubtful; see the notes after them.", "values": {"magnetic_order": "antiferromagnetic", "kind_of_order_is_decided_in_this_method": false, "net_moment_μB_per_formula_unit": 0.0, "site_moments_μB": {"Hf": [0.22, -0.22]}, "with_spin_orbit": {"sizes_of_spin_moments_μB": {"Hf": 0.15}}, "without_it_on_the_same_k_points": {"sizes_of_spin_moments_μB": {"Hf": 0.22}}}, "structure": {"cell": {"a": 3.308, "c": 11.51}, "sites": [["Sc", "1a", 0, 0, 0], ["Sc", "2g", 0, 0, 0.3132], ["Hf", "1d", 0.5, 0.5, 0.5], ["Ag", "2h", 0.5, 0.5, 0.1554]], "relaxed_in": "r²SCAN", "starting_structure": "a calculated one from the Alexandria database"}, "ground_state": {"method": "r²SCAN", "program": "dft", "energy_above_hull_meV_per_atom": 38}, "notes_on_the_results": {"notes": ["The magnetic order is undecided, since the lowest states are too close to rank with confidence. The values are for one of them. Spins are opposed in all of the Hf–Hf pairs at 3.31 Å and in none at 4.68 Å. The spins form alternating (110) layers, 2.3 Å apart. DFT often gives a metal weak moments that the real one lacks, so this one's may not be real.", "This is the lowest state found from nine collinear starts. With the full k-points, and relaxed only where that promised a gain, this state lies 1.3 meV per Hf below the state without moments. Relaxing this order promised next to no gain, so its structure is the one to which the parallel start relaxed."]}}